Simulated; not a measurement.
{"formula": "CsC2AsH6Se2", "space_group": "C2/c", "property": "dielectric response", "method": {"name": "r²SCAN perturbation theory, at 0 K", "program": "dft", "known_error": "In our tests against measurements, in r²SCAN, electronic permittivities of main-group and closed-shell compounds were typically 4% too high (65 crystals), and static ones under 20 were 4% off (85, mostly measured at room temperature)."}, "notes": ["Harmonic stretches of bonds to H lie several per cent above the real ones.", "The indices and the reflectance, at normal incidence, hold well below the gap and above the vibrations, and the polarisability is by Clausius and Mossotti's relation. A single permittivity is a mean over directions, and the single index and the reflectance follow from the mean electronic permittivity. The principal indices are listed lowest first, and the birefringence is their spread.", "Tensors have x along a and y in the plane of a and b, and a Born tensor is that of the atom at its site's listed position, with a row for each direction of the field. An element's sites are numbered in the structure's order.", "The listed frequencies are harmonic, at Γ and transverse, with each degenerate set given once. Stability away from Γ wasn't calculated.", "The remaining notes are on the crystal's structure and ground state.", "The gap in r²SCAN is typically 20 to 30% too narrow, by our tests."], "structure": {"cell": {"a": 9.955, "b": 10.143, "c": 9.826, "beta": 116.33}, "sites": [["Cs", "4e", 0, 0.1084, 0.25], ["C", "8f", 0.1338, 0.4451, 0.9064], ["As", "4e", 0, 0.6729, 0.25], ["H", "8f", 0.0676, 0.4812, 0.4304], ["H", "8f", 0.1996, 0.3876, 1.0081], ["H", "8f", 0.2058, 0.4925, 0.8636], ["Se", "8f", 0.137, 0.2102, 0.6574]], "relaxed_in": "r²SCAN", "starting_structure": "a measured one from the Crystallography Open Database"}, "values": {"static_permittivity": 4.84, "electronic_permittivity": 3.18, "ionic_permittivity": 1.66, "refractive_index": 1.78, "principal_refractive_indices": [1.696, 1.756, 1.891], "birefringence": 0.195, "reflectance_below_the_gap": 0.079, "electronic_polarisability_Å3_per_formula_unit": 22.3, "static_permittivity_tensor": [[5.27, 0, -0.45], [0, 4.51, 0], [-0.45, 0, 4.75]], "electronic_permittivity_tensor": [[3.45, 0, -0.27], [0, 3.08, 0], [-0.27, 0, 3.01]], "born_charges_e": [{"site": "Cs", "mean": 1.27, "tensor": [[1.3, 0, -0.11], [0, 1.27, 0], [-0.03, 0, 1.25]]}, {"site": "C", "mean": -0.48, "tensor": [[-0.48, -0.11, 0.04], [-0.03, -0.54, 0.04], [0.05, -0.12, -0.43]]}, {"site": "As", "mean": 1.97, "tensor": [[2.83, 0, -0.63], [0, 1.67, 0], [-0.74, 0, 1.4]]}, {"site": "H1", "mean": 0.03, "tensor": [[0.05, -0.08, 0.04], [0, 0, 0.08], [-0.05, 0.04, 0.04]]}, {"site": "H2", "mean": 0.08, "tensor": [[0.04, -0.04, 0.02], [-0.01, 0.05, -0.01], [-0.01, -0.06, 0.13]]}, {"site": "H3", "mean": 0.04, "tensor": [[-0.01, -0.03, -0.09], [-0.01, 0.09, -0.09], [0.03, -0.03, 0.04]]}, {"site": "Se", "mean": -1.28, "tensor": [[-1.67, 0.23, 0.36], [0.2, -1.07, -0.15], [0.37, -0.14, -1.1]]}], "infrared_active_frequencies_cm-1": [36, 45, 50, 61, 65, 68, 118, 154, 165, 182, 184, 191, 207, 282, 324, 587, 606, 821, 845, 886, 928, 1259, 1274, 1433, 1437, 1443, 1454, 3016, 3017, 3125, 3125, 3131, 3131], "permittivity_that_each_adds": [0.03, 0.13, 0.21, 0.25, 0.48, 0.3, 0.05, 0.0, 0.02, 0.0, 0.0, 0.01, 0.0, 0.03, 0.12, 0.01, 0.01, 0.0, 0.0, 0.01, 0.0, 0.0, 0.0, 0.0, 0.0, 0.0, 0.0, 0.0, 0.0, 0.0, 0.0, 0.0, 0.0], "other_optical_frequencies_cm-1": [21, 31, 40, 44, 48, 48, 56, 59, 68, 115, 157, 165, 190, 200, 240, 241, 284, 326, 587, 607, 821, 841, 880, 926, 1265, 1277, 1435, 1441, 1456, 1461, 3015, 3016, 3124, 3125, 3132, 3132], "highest_polar_longitudinal_frequency_cm-1": 3131}, "ground_state": {"method": "r²SCAN", "program": "dft", "energy_above_hull_meV_per_atom": 70, "magnetic_order": "none"}, "notes_on_the_results": {"notes": ["Of the 1.66 that the ions add to the mean permittivity, 0.48 comes from the vibration at 65 cm⁻¹ (kinetic energy 45% Se, 34% Cs and 15% C), 0.30 from that at 68 cm⁻¹ (63% Se and 22% Cs) and 0.25 from that at 61 cm⁻¹ (46% Cs and 36% Se). The lowest vibration that adds 0.1 or more is at 45 cm⁻¹ (67% Se and 19% Cs), and adds 0.13. The polar vibrations' mean frequency, weighted by what each adds and taken over inverse squares, is 64 cm⁻¹. That leaves out those under 45 cm⁻¹, which together add only 0.03.", "The lowest optical vibration's kinetic energy is 50% Cs and 39% Se, and the highest one's 90% H.", "The structure's symmetry forbids piezoelectricity."]}, "run_times": {"this_property": ["r²SCAN DFPT Γ-point phonons, permittivity and Born charges with their ground state (24 atoms, 32 k-points, further k-points of its own for the field's response): 62 s on 16 vCPUs (AMD EPYC)."]}}